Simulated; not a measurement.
{"formula": "Sr5Ge2N6", "space_group": "C2/c", "property": "infrared spectrum", "method": {"name": "r²SCAN, from the harmonic vibrations at Γ and the Born charges", "program": "dft", "known_error": "In our tests of r²SCAN on 200 measured infrared and Raman lines of 41 crystals, half of the frequencies were within 1.6% and nine in ten within 7%, soft ones worst, but no intensity was compared with a measurement."}, "notes": ["By symmetry, the optical modes are 19Ag + 20Bg, seen in Raman spectra alone; and 18Au + 18Bu, seen in infrared spectra alone.", "Only a few kinds of bond are examined in naming a mode's motion, so it may also stretch others.", "The lines are at their harmonic, transverse frequencies. Stability away from Γ wasn't calculated. Intensities are areas, averaged over directions and for a mole of the formula as it's written. A relative one has the largest as 100, and is null where symmetry forbids the line. Brackets give the direction of the field that is absorbed. Only the main shares of the kinetic energy are given.", "The remaining notes are on the crystal's structure and ground state.", "The gap in r²SCAN is typically 20 to 30% too narrow, by our tests."], "caution": "Some of these results are doubtful; see the notes after them.", "values": {"infrared_active_lines": 36, "strongest_line_cm-1": 565, "its_intensity_km_per_mol": 1605, "total_intensity_km_per_mol": 11945, "highest_polar_longitudinal_frequency_cm-1": 757, "lines": [{"frequency_cm-1": 42, "symmetry": "Au (∥ b)", "relative_intensity": 2, "raman_active": false, "kinetic_energy": "Sr 92%"}, {"frequency_cm-1": 47, "symmetry": "Bu (⊥ b)", "relative_intensity": 7, "raman_active": false, "kinetic_energy": "Sr 88%"}, {"frequency_cm-1": 53, "symmetry": "Bg", "relative_intensity": null, "raman_active": true, "kinetic_energy": "Sr 89%"}, {"frequency_cm-1": 63, "symmetry": "Bu (⊥ b)", "relative_intensity": 12, "raman_active": false, "kinetic_energy": "Sr 83%"}, {"frequency_cm-1": 66, "symmetry": "Ag", "relative_intensity": null, "raman_active": true, "kinetic_energy": "Sr 89%"}, {"frequency_cm-1": 67, "symmetry": "Bg", "relative_intensity": null, "raman_active": true, "kinetic_energy": "Sr 72%, N 18%"}, {"frequency_cm-1": 69, "symmetry": "Bu (⊥ b)", "relative_intensity": 10, "raman_active": false, "kinetic_energy": "Sr 59%, Ge 24%, N 17%"}, {"frequency_cm-1": 81, "symmetry": "Ag", "relative_intensity": null, "raman_active": true, "kinetic_energy": "Sr 85%"}, {"frequency_cm-1": 91, "symmetry": "Au (∥ b)", "relative_intensity": 4, "raman_active": false, "kinetic_energy": "Sr 75%, Ge 16%"}, {"frequency_cm-1": 101, "symmetry": "Bg", "relative_intensity": null, "raman_active": true, "kinetic_energy": "Sr 96%"}, {"frequency_cm-1": 104, "symmetry": "Au (∥ b)", "relative_intensity": 2, "raman_active": false, "kinetic_energy": "Sr 63%, Ge 23%"}, {"frequency_cm-1": 105, "symmetry": "Ag", "relative_intensity": null, "raman_active": true, "kinetic_energy": "Sr 99%"}, {"frequency_cm-1": 108, "symmetry": "Bg", "relative_intensity": null, "raman_active": true, "kinetic_energy": "Sr 79%"}, {"frequency_cm-1": 112, "symmetry": "Au (∥ b)", "relative_intensity": 1, "raman_active": false, "kinetic_energy": "Sr 67%, N 16%, Ge 16%"}, {"frequency_cm-1": 122, "symmetry": "Bg", "relative_intensity": null, "raman_active": true, "kinetic_energy": "Sr 93%"}, {"frequency_cm-1": 125, "symmetry": "Ag", "relative_intensity": null, "raman_active": true, "kinetic_energy": "Sr 80%"}, {"frequency_cm-1": 130, "symmetry": "Bu (⊥ b)", "relative_intensity": 4, "raman_active": false, "kinetic_energy": "Sr 89%"}, {"frequency_cm-1": 133, "symmetry": "Bu (⊥ b)", "relative_intensity": 5, "raman_active": false, "kinetic_energy": "Sr 47%, Ge 36%, N 17%"}, {"frequency_cm-1": 136, "symmetry": "Bg", "relative_intensity": null, "raman_active": true, "kinetic_energy": "Sr 90%"}, {"frequency_cm-1": 139, "symmetry": "Au (∥ b)", "relative_intensity": 0, "raman_active": false, "kinetic_energy": "Sr 97%"}, {"frequency_cm-1": 143, "symmetry": "Ag", "relative_intensity": null, "raman_active": true, "kinetic_energy": "Sr 85%"}, {"frequency_cm-1": 151, "symmetry": "Bu (⊥ b)", "relative_intensity": 3, "raman_active": false, "kinetic_energy": "Sr 80%, Ge 16%"}, {"frequency_cm-1": 159, "symmetry": "Bg", "relative_intensity": null, "raman_active": true, "kinetic_energy": "Sr 66%, Ge 18%, N 16%"}, {"frequency_cm-1": 163, "symmetry": "Au (∥ b)", "relative_intensity": 7, "raman_active": false, "kinetic_energy": "Sr 58%, Ge 31%"}, {"frequency_cm-1": 165, "symmetry": "Ag", "relative_intensity": null, "raman_active": true, "kinetic_energy": "Sr 82%"}, {"frequency_cm-1": 171, "symmetry": "Bu (⊥ b)", "relative_intensity": 23, "raman_active": false, "kinetic_energy": "Sr 59%, Ge 21%, N 21%"}, {"frequency_cm-1": 172, "symmetry": "Ag", "relative_intensity": null, "raman_active": true, "kinetic_energy": "Sr 84%"}, {"frequency_cm-1": 175, "symmetry": "Au (∥ b)", "relative_intensity": 11, "raman_active": false, "kinetic_energy": "Sr 48%, Ge 38%"}, {"frequency_cm-1": 178, "symmetry": "Bg", "relative_intensity": null, "raman_active": true, "kinetic_energy": "Sr 80%"}, {"frequency_cm-1": 184, "symmetry": "Au (∥ b)", "relative_intensity": 3, "raman_active": false, "kinetic_energy": "Sr 60%, Ge 33%"}, {"frequency_cm-1": 188, "symmetry": "Ag", "relative_intensity": null, "raman_active": true, "kinetic_energy": "Ge 53%, Sr 28%, N 20%", "motion": "turns Ge₂N₆ groups"}, {"frequency_cm-1": 201, "symmetry": "Bu (⊥ b)", "relative_intensity": 6, "raman_active": false, "kinetic_energy": "Sr 80%"}, {"frequency_cm-1": 206, "symmetry": "Bg", "relative_intensity": null, "raman_active": true, "kinetic_energy": "Sr 46%, Ge 32%, N 22%"}, {"frequency_cm-1": 207, "symmetry": "Au (∥ b)", "relative_intensity": 15, "raman_active": false, "kinetic_energy": "Sr 63%, Ge 21%, N 16%"}, {"frequency_cm-1": 217, "symmetry": "Bg", "relative_intensity": null, "raman_active": true, "kinetic_energy": "Sr 45%, N 43%"}, {"frequency_cm-1": 220, "symmetry": "Ag", "relative_intensity": null, "raman_active": true, "kinetic_energy": "N 69%, Sr 16%, Ge 15%", "motion": "turns Ge₂N₆ groups"}, {"frequency_cm-1": 223, "symmetry": "Bu (⊥ b)", "relative_intensity": 32, "raman_active": false, "kinetic_energy": "Sr 69%, Ge 19%"}, {"frequency_cm-1": 224, "symmetry": "Ag", "relative_intensity": null, "raman_active": true, "kinetic_energy": "Sr 40%, Ge 32%, N 29%"}, {"frequency_cm-1": 227, "symmetry": "Bg", "relative_intensity": null, "raman_active": true, "kinetic_energy": "Ge 39%, N 37%, Sr 23%", "motion": "turns Ge₂N₆ groups"}, {"frequency_cm-1": 263, "symmetry": "Au (∥ b)", "relative_intensity": 0, "raman_active": false, "kinetic_energy": "N 86%", "motion": "bends Ge₂N₆ groups"}, {"frequency_cm-1": 264, "symmetry": "Bu (⊥ b)", "relative_intensity": 6, "raman_active": false, "kinetic_energy": "N 84%", "motion": "bends Ge₂N₆ groups"}, {"frequency_cm-1": 292, "symmetry": "Ag", "relative_intensity": null, "raman_active": true, "kinetic_energy": "Ge 60%, N 36%", "motion": "bends Ge₂N₆ groups"}, {"frequency_cm-1": 300, "symmetry": "Bg", "relative_intensity": null, "raman_active": true, "kinetic_energy": "Ge 56%, N 36%", "motion": "bends Ge₂N₆ groups"}, {"frequency_cm-1": 320, "symmetry": "Bg", "relative_intensity": null, "raman_active": true, "kinetic_energy": "N 70%, Ge 25%", "motion": "bends Ge₂N₆ groups"}, {"frequency_cm-1": 321, "symmetry": "Ag", "relative_intensity": null, "raman_active": true, "kinetic_energy": "N 75%, Ge 21%", "motion": "bends Ge₂N₆ groups"}, {"frequency_cm-1": 334, "symmetry": "Bu (⊥ b)", "relative_intensity": 2, "raman_active": false, "kinetic_energy": "N 95%", "motion": "bends Ge₂N₆ groups"}, {"frequency_cm-1": 336, "symmetry": "Bg", "relative_intensity": null, "raman_active": true, "kinetic_energy": "N 70%, Ge 28%", "motion": "bends Ge₂N₆ groups"}, {"frequency_cm-1": 339, "symmetry": "Ag", "relative_intensity": null, "raman_active": true, "kinetic_energy": "N 68%, Ge 30%", "motion": "bends Ge₂N₆ groups"}, {"frequency_cm-1": 348, "symmetry": "Bu (⊥ b)", "relative_intensity": 72, "raman_active": false, "kinetic_energy": "N 88%", "motion": "bends Ge₂N₆ groups"}, {"frequency_cm-1": 349, "symmetry": "Au (∥ b)", "relative_intensity": 0, "raman_active": false, "kinetic_energy": "N 97%", "motion": "bends Ge₂N₆ groups"}, {"frequency_cm-1": 349, "symmetry": "Bg", "relative_intensity": null, "raman_active": true, "kinetic_energy": "N 95%", "motion": "bends Ge₂N₆ groups"}, {"frequency_cm-1": 362, "symmetry": "Au (∥ b)", "relative_intensity": 71, "raman_active": false, "kinetic_energy": "N 87%", "motion": "bends Ge₂N₆ groups"}, {"frequency_cm-1": 362, "symmetry": "Ag", "relative_intensity": null, "raman_active": true, "kinetic_energy": "N 98%", "motion": "bends Ge₂N₆ groups"}, {"frequency_cm-1": 373, "symmetry": "Bu (⊥ b)", "relative_intensity": 29, "raman_active": false, "kinetic_energy": "N 87%", "motion": "bends Ge₂N₆ groups"}, {"frequency_cm-1": 388, "symmetry": "Au (∥ b)", "relative_intensity": 0, "raman_active": false, "kinetic_energy": "N 82%, Ge 16%", "motion": "bends Ge₂N₆ groups"}, {"frequency_cm-1": 392, "symmetry": "Bu (⊥ b)", "relative_intensity": 51, "raman_active": false, "kinetic_energy": "N 73%, Ge 26%", "motion": "bends Ge₂N₆ groups"}, {"frequency_cm-1": 405, "symmetry": "Au (∥ b)", "relative_intensity": 2, "raman_active": false, "kinetic_energy": "N 89%", "motion": "bends Ge₂N₆ groups"}, {"frequency_cm-1": 419, "symmetry": "Ag", "relative_intensity": null, "raman_active": true, "kinetic_energy": "N 85%", "motion": "bends Ge₂N₆ groups"}, {"frequency_cm-1": 443, "symmetry": "Bg", "relative_intensity": null, "raman_active": true, "kinetic_energy": "N 88%", "motion": "bends Ge₂N₆ groups"}, {"frequency_cm-1": 465, "symmetry": "Au (∥ b)", "relative_intensity": 85, "raman_active": false, "kinetic_energy": "N 80%, Ge 19%", "motion": "stretches Ge–N"}, {"frequency_cm-1": 465, "symmetry": "Bu (⊥ b)", "relative_intensity": 4, "raman_active": false, "kinetic_energy": "N 82%, Ge 18%", "motion": "stretches Ge–N"}, {"frequency_cm-1": 502, "symmetry": "Bg", "relative_intensity": null, "raman_active": true, "kinetic_energy": "N 99%", "motion": "stretches Ge–N"}, {"frequency_cm-1": 502, "symmetry": "Ag", "relative_intensity": null, "raman_active": true, "kinetic_energy": "N 99%", "motion": "stretches Ge–N"}, {"frequency_cm-1": 565, "symmetry": "Bu (⊥ b)", "relative_intensity": 100, "raman_active": false, "kinetic_energy": "N 81%, Ge 18%", "motion": "stretches Ge–N"}, {"frequency_cm-1": 586, "symmetry": "Ag", "relative_intensity": null, "raman_active": true, "kinetic_energy": "N 93%", "motion": "stretches Ge–N"}, {"frequency_cm-1": 590, "symmetry": "Bg", "relative_intensity": null, "raman_active": true, "kinetic_energy": "N 93%", "motion": "stretches Ge–N"}, {"frequency_cm-1": 629, "symmetry": "Au (∥ b)", "relative_intensity": 1, "raman_active": false, "kinetic_energy": "N 90%", "motion": "stretches Ge–N"}, {"frequency_cm-1": 638, "symmetry": "Bu (⊥ b)", "relative_intensity": 96, "raman_active": false, "kinetic_energy": "N 91%", "motion": "stretches Ge–N"}, {"frequency_cm-1": 644, "symmetry": "Bg", "relative_intensity": null, "raman_active": true, "kinetic_energy": "N 89%", "motion": "stretches Ge–N antisymmetrically"}, {"frequency_cm-1": 654, "symmetry": "Ag", "relative_intensity": null, "raman_active": true, "kinetic_energy": "N 90%", "motion": "stretches Ge–N antisymmetrically"}, {"frequency_cm-1": 656, "symmetry": "Au (∥ b)", "relative_intensity": 0, "raman_active": false, "kinetic_energy": "N 88%", "motion": "stretches Ge–N antisymmetrically"}, {"frequency_cm-1": 699, "symmetry": "Bu (⊥ b)", "relative_intensity": 63, "raman_active": false, "kinetic_energy": "N 95%", "motion": "stretches Ge–N"}, {"frequency_cm-1": 718, "symmetry": "Au (∥ b)", "relative_intensity": 12, "raman_active": false, "kinetic_energy": "N 93%", "motion": "stretches Ge–N"}, {"frequency_cm-1": 718, "symmetry": "Bg", "relative_intensity": null, "raman_active": true, "kinetic_energy": "N 94%", "motion": "stretches Ge–N"}, {"frequency_cm-1": 720, "symmetry": "Ag", "relative_intensity": null, "raman_active": true, "kinetic_energy": "N 94%", "motion": "stretches Ge–N"}]}, "structure": {"cell": {"a": 10.381, "b": 6.556, "c": 13.561, "beta": 100.17}, "sites": [["Sr", "4e", 0, 0.1215, 0.25], ["Sr", "8f", 0.0581, 0.2344, 0.9968], ["Sr", "8f", 0.1553, 0.4122, 0.7155], ["Ge", "8f", 0.223, 0.3746, 0.4239], ["N", "8f", 0.0564, 0.4613, 0.373], ["N", "8f", 0.1484, 0.0435, 0.6483], ["N", "8f", 0.2169, 0.0744, 0.4364]], "relaxed_in": "r²SCAN", "starting_structure": "a calculated one from the Materials Project"}, "ground_state": {"method": "r²SCAN", "program": "dft", "energy_above_hull_meV_per_atom": 0, "magnetic_order": "none"}, "notes_on_the_results": {"notes": ["The second strongest line, at 638 cm⁻¹, is 96% as strong as the strongest, so a small error could make them change places.", "The Born charges, as means over directions and each element's atoms, are 2.38 for Sr, 2.54 for Ge and −2.83 for N. A line's dipole needn't follow from the mean Born charges, since their principal values run from 1.65 to 2.91 for Sr, from 1.61 to 3.26 for Ge and from −3.75 to −2.25 for N."]}, "run_times": {"this_property": ["r²SCAN DFPT Γ-point phonons, permittivity and Born charges with their ground state (26 atoms, 32 k-points, further k-points of its own for the field's response): 2.4 min on 16 vCPUs (AMD EPYC).", "r²SCAN DFPT Γ-point phonons with their ground state (26 atoms, 147 k-points): 4.1 min on 16 vCPUs (AMD EPYC).", "Together these used 1.7 vCPU-hours."]}}